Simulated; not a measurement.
{"formula": "BaSrPd2", "space_group": "Pmc2_1", "property": "plasma frequency and Fermi velocity", "method": {"name": "r²SCAN", "program": "The DFT code and BoltzTraP2 26.3.1", "known_error": "In our tests on 28 metals, its plasma frequencies missed the measured ones by 13% in the median and were mostly too high, most of all in the magnets Fe and FeSn, at 1.7 and 2.6 times the measured."}, "notes": ["BoltzTraP2 interpolated the bands from 1008 irreducible k-points. The sums over the Fermi surface are at 300 K, without spin–orbit coupling. The plasma frequency is Drude's, unscreened. All electrons are taken to have one mean free path λ, which isn't calculated. Correlations that make electrons heavier are left out."], "caution": "Some of these results are doubtful; see the notes after them.", "structure": {"cell": {"a": 4.591, "b": 6.168, "c": 8.155}, "sites": [["Ba", "2a", 0, 0.1177, 0], ["Sr", "2b", 0.5, 0.3839, 0.3664], ["Pd", "2a", 0, 0.3835, 0.6461], ["Pd", "2b", 0.5, 0.1367, 0.7158]], "relaxed_in": "r²SCAN", "starting_structure": "a calculated one from the Alexandria database"}, "values": {"plasma_frequency_eV": 1.13, "rms_fermi_velocity_1e5_m_per_s": 2.89, "resistivity_times_mean_free_path_1e-16_ohm_m2": 120, "lowest_plasma_frequency_eV": 0.89, "highest_plasma_frequency_eV": 1.44, "resistivity_times_mean_free_path_along_best_axis_1e-16_ohm_m2": 75.1, "resistivity_times_mean_free_path_along_worst_axis_1e-16_ohm_m2": 188}, "ground_state": {"method": "r²SCAN", "program": "dft", "energy_above_hull_meV_per_atom": 23, "magnetic_order": "none"}, "notes_on_the_results": {"notes": ["The plasma frequency is 1.44 eV along a, 0.98 along b and 0.89 along c, with a root mean square of 1.13. On their own k-mesh, these sums have 0.17 states per eV and atom at the Fermi level.", "The resistivity times λ is 75.1 × 10⁻¹⁶ Ω m² along a, 157 along b and 188 along c, with a harmonic mean of 120.", "In this method it has few carriers, whose number rests on a slight overlap of the bands, so these figures are only rough.", "The remaining notes are on the crystal's structure and ground state.", "Another structure of this formula, one from Alexandria in space group Amm2, lies 11 meV per atom below the crystal."]}, "run_times": {"this_property": ["r²SCAN single point with band energies (8 atoms, 200 k-points, bands at 72 k-points): 47 s on 4 vCPUs (Intel Xeon).", "r²SCAN single point with band energies, 6 runs (8 atoms, 200 k-points): from 13 s (bands at 160 k-points) to 41 s (bands at 1,008 k-points) on 16 vCPUs (AMD EPYC), summing to 2.0 min.", "BoltzTraP2, band interpolation and Boltzmann transport, 4 runs (8 atoms, 4 bands): from 3 s (72 irreducible k-points) to 7 s (1,008 irreducible k-points) on 4 vCPUs (AMD EPYC), summing to 18 s.", "Together these used 36 vCPU-minutes."]}}